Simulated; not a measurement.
{"material": "amorphous SiO₂/largely crystalline HfO₂ with an oxide layer of 75% W and 25% Mo", "family": "dipole layers between amorphous silica and largely crystalline hafnia", "design": {"dopant": "W", "codopant": "Mo", "share": 25}, "added_cations_1e14_per_cm2": {"Mo": 1.81, "W": 5.44}, "method": "Learned potentials made this structure. NEP89 quenched the two films, and PET-MAD relaxed them, and then, with every mass set to 25 u, melted the middle of the stack at 5000 K, held it at 3200 K for 4.5 ps, cooled it to 1400 K in 9 ps and then to 100 K, and relaxed it. r²SCAN at 500 eV (PAW, Γ point, dipole correction) then relaxed it for up to 12 steps, towards 0.12 eV/Å. Atoms tagged 0 stayed where the potentials put them, and those tagged 2 moved as one body. The undoped stacks' and crystalline oxides' values were calculated beforehand in the DFT code, with the same PAW files. A threshold shift is the vacuum step of a blank, which is the same stack with a layer of HfO₂, less this stack's.", "check_against_measurements": "This method missed its check: for six elements, differences between mean shifts were 0.32 V off, where 0.25 was allowed and predicting no change gives 0.44. That supports a large change's direction, and not its size. The other quantities are unchecked. No measured shift was compared for Mo. No measured shift was compared for W.", "limits": "There is no silicon channel, gate metal or fixed charge, and the layer was put at the interface by hand. The potentials have no explicit long-range electrostatics. PET-MAD's energies favour large dipoles more than r²SCAN's do, so it probably exaggerates differences between layers. The slab's free faces can set its gap. The melt's height is fixed by an assumed volume for each oxide, which the added thickness mostly repeats.", "note": "This is one small glass. Its step scatters from glass to glass by 0.6 to 1.2 V, depending on the layer, so only the mean of many is a prediction. A state's shares are as the DFT code divides it among the atoms, and another division would give other shares.", "zero_of_the_shifts": "The blank only adds HfO₂ to HfO₂, which should shift nothing, yet its vacuum step lies 0.26 ± 0.05 V from that of the stack with no layer, for an unknown cause. So the zero of these shifts is unsure by about that much, and those from the blank were mostly more negative than the measured ones. This layer's mean shift is negative from the blank and positive from the stack with no layer, so the calculation doesn't show which way it moves a threshold.", "threshold_shift_of_all_cells_V": {"mean": -0.197, "standard_error": 0.074, "cells": 125, "mean_from_the_stack_with_no_layer": 0.069}, "r2SCAN": {"vacuum_step_hafnia_less_silica_eV": -1.155, "slab_gap_eV": 2.909, "highest_filled_state_shares": {"O": 0.95, "Si": 0.0, "Hf": 0.05, "Mo": 0.0, "W": 0.0}, "lowest_empty_state_shares": {"O": 0.39, "Si": 0.01, "Hf": 0.02, "Mo": 0.55, "W": 0.04}, "threshold_shift_V": -0.547, "largest_force_left_eV_per_angstrom": 0.118, "dopants": {"Mo": {"effective_coordination_number": 4.3, "oxygen_bond_angstrom": 1.821, "share_of_its_oxygens_on_Si": 0.2, "share_of_its_oxygens_on_Hf": 0.3}, "W": {"effective_coordination_number": 4.29, "oxygen_bond_angstrom": 1.824, "share_of_its_oxygens_on_Si": 0.14, "share_of_its_oxygens_on_Hf": 0.5}}, "Si_O_Si_bridges": 45, "oxygens_on_one_Si": 6, "O_O_bonds": 0}, "structure_from_the_learned_potentials": {"cell_angstrom": [10.5, 10.5, 31.0], "elements": "O O O O O Si Si Si Si O Si Si O O O O O O O O Si Si O O Si Si O O O O Si O O Si Si O O Si O O Si Si Si Si O Si O O O O O O Si Si O O O Si O O O O O Si O O O O O Si O O Hf O Hf Hf Hf Hf O O O O O O O O O O O Hf O O O O O O O O O O O O O O Hf Hf Hf O O O O O Hf Hf Hf O O O O O Hf Hf Hf Hf Hf Hf O Hf O Hf Hf O O O O O Hf Hf O O Hf O O O O O Mo O O Mo O O O W W W O O O O O O W O O O O W O W O O O O O O", "tags": "01101001111001001110010101100011110000111111101110000111000000000011100122111121112121122122212112121221121221212121121212212222112211112122211211111111111111111111111111111111", "positions_angstrom": [[1.5, 6.109, 8.734], [0.204, 1.424, 11.81], [9.503, 9.631, 12.033], [9.453, 1.032, 5.407], [8.383, 7.367, 11.826], [4.208, 8.184, 6.412], [9.647, 2.476, 6.202], [7.352, 4.533, 12.16], [9.812, 8.114, 11.647], [3.861, 9.314, 10.652], [7.55, 3.741, 9.549], [3.072, 6.487, 8.601], [7.533, 4.379, 8.104], [9.007, 4.456, 12.25], [8.498, 3.562, 5.789], [2.8, 2.696, 7.726], [2.19, 1.619, 10.009], [0.908, 3.792, 11.041], [0.503, 8.974, 16.803], [9.347, 2.106, 7.765], [7.524, 4.675, 6.517], [9.887, 4.313, 10.871], [7.769, 8.031, 7.846], [4.376, 1.633, 14.351], [6.704, 9.218, 7.876], [0.078, 6.782, 9.094], [5.671, 7.621, 11.686], [3.265, 4.152, 5.642], [8.193, 6.123, 6.133], [9.105, 8.671, 5.606], [1.473, 2.287, 11.31], [6.513, 3.149, 12.405], [9.281, 0.442, 9.852], [6.65, 1.857, 11.416], [9.963, 10.041, 5.919], [0.976, 9.902, 5.399], [5.645, 8.907, 6.691], [2.952, 1.328, 8.591], [5.536, 0.685, 11.311], [2.496, 2.363, 12.564], [6.953, 7.266, 12.618], [4.131, 7.807, 11.214], [9.384, 0.596, 11.431], [2.889, 1.355, 13.76], [9.822, 5.627, 9.929], [2.338, 2.895, 6.17], [8.02, 1.217, 11.978], [3.679, 6.721, 10.1], [7.052, 4.89, 10.586], [3.351, 7.867, 7.766], [0.69, 3.065, 6.038], [9.98, 10.101, 7.541], [4.397, 5.188, 6.28], [4.99, 10.297, 10.051], [6.018, 9.26, 9.347], [5.666, 0.527, 16.206], [5.934, 4.643, 6.077], [2.359, 10.478, 6.014], [3.961, 5.355, 7.849], [3.424, 9.337, 5.592], [2.252, 0.192, 7.647], [2.692, 1.472, 5.42], [4.458, 0.77, 8.855], [8.807, 7.499, 6.739], [10.143, 7.243, 7.602], [4.354, 6.725, 5.666], [10.436, 8.025, 10.135], [9.034, 3.246, 10.01], [6.679, 2.406, 9.86], [9.003, 0.622, 8.322], [7.481, 0.161, 7.893], [0.551, 7.685, 12.635], [3.873, 4.959, 25.172], [5.023, 3.208, 25.597], [7.746, 8.229, 21.478], [0.111, 3.152, 20.225], [2.871, 4.873, 21.363], [0.03, 6.754, 20.309], [10.273, 3.218, 25.601], [9.14, 5.15, 19.617], [4.062, 10.163, 21.701], [8.752, 2.725, 18.821], [2.581, 3.216, 25.547], [9.159, 6.632, 21.752], [5.344, 4.959, 23.783], [6.353, 3.434, 17.672], [0.973, 5.105, 15.734], [5.343, 8.461, 23.78], [10.27, 10.217, 25.596], [5.393, 10.246, 20.108], [7.828, 10.215, 25.546], [7.87, 8.465, 23.589], [5.344, 1.462, 23.778], [3.975, 2.466, 17.357], [2.578, 10.212, 25.543], [6.684, 4.43, 19.89], [1.359, 6.977, 21.892], [2.622, 1.468, 23.588], [1.47, 3.082, 21.876], [2.621, 8.466, 23.584], [3.979, 1.201, 19.64], [5.02, 10.211, 25.593], [5.018, 6.709, 25.595], [9.59, 1.263, 20.871], [2.242, 8.538, 17.837], [1.209, 10.218, 24.07], [4.945, 2.999, 19.343], [7.872, 4.964, 23.591], [10.269, 6.714, 25.597], [2.573, 10.349, 13.126], [7.827, 6.718, 25.546], [6.881, 10.223, 21.764], [6.462, 3.212, 24.071], [7.743, 1.718, 21.513], [1.212, 3.218, 24.072], [3.367, 6.993, 17.738], [6.641, 6.6, 22.011], [7.873, 1.467, 23.59], [6.105, 8.214, 20.139], [7.83, 3.215, 25.548], [4.624, 6.79, 19.253], [3.871, 8.46, 25.169], [9.121, 8.464, 25.174], [7.886, 5.0, 21.506], [6.458, 6.711, 24.072], [9.124, 4.964, 25.175], [2.577, 6.716, 25.539], [3.876, 1.461, 25.172], [9.157, 3.434, 21.595], [2.825, 1.403, 21.389], [6.46, 10.213, 24.071], [0.093, 8.466, 23.784], [1.151, 5.0, 20.326], [3.966, 3.145, 21.273], [1.328, 1.385, 19.913], [1.496, 10.216, 21.868], [9.125, 1.467, 25.175], [2.758, 8.529, 21.407], [0.094, 1.47, 23.784], [2.622, 4.961, 23.586], [1.207, 6.715, 24.068], [6.68, 3.301, 22.071], [0.605, 6.623, 18.148], [0.093, 4.965, 23.782], [3.208, 10.209, 17.09], [6.389, 1.618, 20.018], [9.727, 8.988, 15.508], [9.586, 7.456, 14.833], [6.807, 5.713, 13.094], [3.927, 1.138, 16.228], [3.16, 7.726, 12.517], [2.224, 1.368, 15.268], [3.993, 4.841, 19.472], [6.248, 9.372, 15.223], [0.169, 5.116, 17.225], [7.333, 8.148, 18.268], [5.899, 8.335, 16.596], [6.45, 6.491, 18.263], [8.144, 10.013, 15.322], [9.574, 9.256, 21.288], [9.894, 10.269, 18.672], [8.604, 7.782, 19.56], [0.085, 10.324, 20.229], [6.807, 9.868, 18.486], [1.242, 8.594, 19.768], [6.98, 8.182, 13.936], [8.526, 8.086, 17.002], [1.904, 8.669, 13.544], [4.781, 9.481, 14.33], [7.815, 4.139, 18.394], [0.376, 9.705, 14.269], [8.808, 4.903, 16.949], [3.736, 8.811, 19.48], [2.318, 8.089, 15.101], [3.798, 6.729, 21.174], [0.667, 3.674, 18.129]]}, "structure_after_r2SCAN": {"cell_angstrom": [10.5, 10.5, 31.0], "elements": "O O O O O Si Si Si Si O Si Si O O O O O O O O Si Si O O Si Si O O O O Si O O Si Si O O Si O O Si Si Si Si O Si O O O O O O Si Si O O O Si O O O O O Si O O O O O Si O O Hf O Hf Hf Hf Hf O O O O O O O O O O O Hf O O O O O O O O O O O O O O Hf Hf Hf O O O O O Hf Hf Hf O O O O O Hf Hf Hf Hf Hf Hf O Hf O Hf Hf O O O O O Hf Hf O O Hf O O O O O Mo O O Mo O O O W W W O O O O O O W O O O O W O W O O O O O O", "tags": "01101001111001001110010101100011110000111111101110000111000000000011100122111121112121122122212112121221121221212121121212212222112211112122211211111111111111111111111111111111", "positions_angstrom": [[1.5, 6.109, 8.734], [0.196, 1.404, 11.807], [9.633, 9.59, 12.053], [9.453, 1.032, 5.407], [8.25, 7.447, 11.634], [4.208, 8.184, 6.412], [9.647, 2.476, 6.202], [7.402, 4.538, 12.169], [9.738, 8.067, 11.57], [3.845, 9.327, 10.67], [7.639, 3.739, 9.55], [3.072, 6.487, 8.601], [7.533, 4.379, 8.104], [9.049, 4.436, 12.281], [8.498, 3.562, 5.789], [2.8, 2.696, 7.726], [2.22, 1.616, 10.034], [0.988, 3.752, 11.176], [0.514, 8.327, 16.954], [9.347, 2.106, 7.765], [7.524, 4.675, 6.517], [9.98, 4.304, 10.934], [7.769, 8.031, 7.846], [4.327, 1.041, 14.438], [6.704, 9.218, 7.876], [0.09, 6.79, 9.097], [5.568, 7.598, 11.699], [3.265, 4.152, 5.642], [8.193, 6.123, 6.133], [9.105, 8.671, 5.606], [1.518, 2.214, 11.384], [6.574, 3.139, 12.406], [9.265, 0.418, 9.855], [6.7, 1.839, 11.417], [9.963, 10.041, 5.919], [0.976, 9.902, 5.399], [5.645, 8.907, 6.691], [2.952, 1.328, 8.591], [5.549, 0.701, 11.291], [2.509, 2.085, 12.675], [6.905, 7.3, 12.548], [4.049, 7.798, 11.204], [9.406, 0.541, 11.438], [2.829, 0.986, 13.828], [9.917, 5.652, 10.033], [2.338, 2.895, 6.17], [8.03, 1.132, 11.999], [3.694, 6.707, 10.071], [7.122, 4.875, 10.589], [3.351, 7.867, 7.766], [0.69, 3.065, 6.038], [9.98, 10.101, 7.541], [4.397, 5.188, 6.28], [4.986, 10.293, 10.053], [6.01, 9.253, 9.346], [5.576, 0.068, 16.304], [5.934, 4.643, 6.077], [2.359, 10.478, 6.014], [3.961, 5.355, 7.849], [3.424, 9.337, 5.592], [2.252, 0.192, 7.647], [2.692, 1.472, 5.42], [4.458, 0.77, 8.855], [8.807, 7.499, 6.739], [10.143, 7.243, 7.602], [4.354, 6.725, 5.666], [10.428, 8.069, 10.084], [9.142, 3.287, 9.994], [6.797, 2.386, 9.866], [9.003, 0.622, 8.322], [7.481, 0.161, 7.893], [0.32, 7.395, 12.601], [3.635, 4.377, 25.41], [4.785, 2.626, 25.834], [7.518, 7.644, 21.71], [-0.102, 2.573, 20.464], [2.656, 4.311, 21.602], [-0.191, 6.191, 20.563], [10.035, 2.636, 25.838], [8.927, 4.563, 19.861], [3.853, 9.603, 21.945], [8.541, 2.139, 19.027], [2.343, 2.633, 25.785], [8.936, 6.046, 22.003], [5.106, 4.377, 24.021], [6.152, 2.884, 17.906], [0.852, 4.563, 16.035], [5.105, 7.879, 24.018], [10.032, 9.634, 25.833], [5.192, 9.665, 20.339], [7.59, 9.633, 25.784], [7.632, 7.883, 23.827], [5.106, 0.88, 24.016], [3.838, 1.877, 17.544], [2.34, 9.63, 25.781], [6.484, 3.868, 20.108], [1.148, 6.405, 22.141], [2.384, 0.885, 23.826], [1.246, 2.489, 22.112], [2.383, 7.884, 23.821], [3.767, 0.637, 19.871], [4.782, 9.629, 25.831], [4.78, 6.127, 25.833], [9.338, 0.655, 21.056], [2.114, 8.023, 18.123], [0.971, 9.635, 24.308], [4.743, 2.429, 19.567], [7.634, 4.381, 23.829], [10.031, 6.132, 25.834], [2.362, 10.036, 13.238], [7.589, 6.136, 25.784], [6.663, 9.644, 21.994], [6.224, 2.629, 24.309], [7.516, 1.142, 21.75], [0.974, 2.636, 24.31], [3.222, 6.474, 17.964], [6.411, 6.013, 22.234], [7.635, 0.885, 23.828], [5.907, 7.643, 20.366], [7.592, 2.633, 25.786], [4.455, 6.223, 19.488], [3.633, 7.878, 25.407], [8.883, 7.882, 25.412], [7.66, 4.418, 21.745], [6.22, 6.129, 24.309], [8.886, 4.382, 25.413], [2.339, 6.134, 25.777], [3.638, 0.879, 25.409], [8.923, 2.83, 21.811], [2.617, 0.834, 21.628], [6.222, 9.63, 24.308], [-0.145, 7.884, 24.022], [0.921, 4.423, 20.609], [3.738, 2.576, 21.501], [1.114, 0.786, 20.153], [1.27, 9.641, 22.109], [8.887, 0.884, 25.413], [2.558, 7.954, 21.667], [-0.144, 0.888, 24.022], [2.384, 4.379, 23.824], [0.969, 6.133, 24.306], [6.444, 2.721, 22.298], [0.436, 6.033, 18.456], [-0.145, 4.383, 24.02], [3.096, 9.659, 17.205], [6.179, 1.038, 20.236], [9.632, 8.46, 15.735], [9.358, 7.006, 14.933], [6.85, 5.751, 13.063], [3.758, 0.612, 16.357], [2.978, 7.597, 12.391], [2.183, 1.063, 15.371], [3.801, 4.283, 19.711], [6.108, 8.99, 15.346], [0.012, 4.545, 17.503], [7.207, 7.574, 18.425], [6.028, 7.767, 16.599], [6.26, 5.966, 18.44], [8.134, 9.504, 15.738], [9.367, 8.649, 21.52], [9.757, 9.6, 18.894], [8.385, 7.188, 19.81], [-0.116, 9.734, 20.479], [6.588, 9.26, 18.665], [1.08, 8.027, 20.042], [6.995, 8.311, 13.795], [8.531, 7.46, 17.293], [1.682, 8.307, 13.555], [4.567, 8.813, 14.606], [7.63, 3.57, 18.608], [0.245, 9.256, 14.489], [8.66, 4.324, 17.189], [3.567, 8.276, 19.732], [2.146, 7.458, 14.946], [3.58, 6.169, 21.398], [0.495, 3.091, 18.41]]}, "run_times": ["melt and quench of 2 cells with the learned potential PET-MAD, 64 runs (176 atoms): 2,081 to 5,469 s each on 4 vCPUs (AMD EPYC, Intel Xeon).", "r²SCAN relaxation, 127 runs (176 atoms): 154 to 815 s each on 16 vCPUs (AMD EPYC, Intel Xeon).", "HSE06 single point, 4 runs (176 atoms): 682 to 804 s each on 16 vCPUs (AMD EPYC, Intel Xeon)."]}